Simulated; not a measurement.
{"material": "amorphous SiO₂/largely crystalline HfO₂ with an oxide layer of 50% Pr and 50% W", "family": "dipole layers between amorphous silica and largely crystalline hafnia", "design": {"dopant": "Pr", "codopant": "W", "share": 50}, "added_cations_1e14_per_cm2": {"Pr": 3.63, "W": 3.63}, "method": "Learned potentials made this structure. NEP89 quenched the two films, and PET-MAD relaxed them, and then, with every mass set to 25 u, melted the middle of the stack at 5000 K, held it at 3200 K for 4.5 ps, cooled it to 1400 K in 9 ps and then to 100 K, and relaxed it. r²SCAN in our DFT code at 500 eV (PAW, Γ point, dipole correction) then relaxed it for up to 12 steps, towards 0.12 eV/Å. Atoms tagged 0 stayed where the potentials put them, and those tagged 2 moved as one body. The undoped stacks' and crystalline oxides' values were calculated beforehand in our DFT code, with the same PAW files. A threshold shift is the vacuum step of a blank, which is the same stack with a layer of HfO₂, less this stack's. The learned potential is poor for open 4f shells, so it melted La in place of Pr, and only the DFT relaxation tells the two apart. There Pr is trivalent, with its 4f electrons held in the core, so their levels are left out of the gap.", "check_against_measurements": "This method missed its check: for six elements, differences between mean shifts were 0.32 V off, where 0.25 was allowed and predicting no change gives 0.44. That supports a large change's direction, and not its size. The other quantities are unchecked. No measured shift was compared for Pr. No measured shift was compared for W.", "limits": "There is no silicon channel, gate metal or fixed charge, and the layer was put at the interface by hand. The potentials have no explicit long-range electrostatics. PET-MAD's energies favour large dipoles more than r²SCAN's do, so it probably exaggerates differences between layers. The slab's free faces can set its gap. The melt's height is fixed by an assumed volume for each oxide, which the added thickness mostly repeats.", "note": "This is one small glass. Its step scatters from glass to glass by 0.6 to 1.2 V, depending on the layer, so only the mean of many is a prediction. A state's shares are as our DFT code divides it among the atoms, and another division would give other shares.", "caution": "Some of these results are doubtful; see the notes after them.", "zero_of_the_shifts": "The blank only adds HfO₂ to HfO₂, which should shift nothing, yet its vacuum step lies 0.26 ± 0.05 V from that of the stack with no layer, for an unknown cause. So the zero of these shifts is unsure by about that much, and those from the blank were mostly more negative than the measured ones.", "threshold_shift_of_all_cells_V": {"mean": -0.408, "standard_error": 0.081, "cells": 127, "mean_from_the_stack_with_no_layer": -0.145}, "r2SCAN": {"vacuum_step_hafnia_less_silica_eV": 0.084, "slab_gap_eV": 2.753, "highest_filled_state_shares": {"O": 0.96, "Si": 0.0, "Hf": 0.04, "Pr": 0.0, "W": 0.0}, "lowest_empty_state_shares": {"O": 0.39, "Si": 0.01, "Hf": 0.08, "Pr": 0.02, "W": 0.51}, "threshold_shift_V": -0.851, "largest_force_left_eV_per_angstrom": 0.072, "dopants": {"Pr": {"effective_coordination_number": 6.08, "oxygen_bond_angstrom": 2.478, "share_of_its_oxygens_on_Si": 0.39, "share_of_its_oxygens_on_Hf": 0.43}, "W": {"effective_coordination_number": 4.57, "oxygen_bond_angstrom": 1.852, "share_of_its_oxygens_on_Si": 0.14, "share_of_its_oxygens_on_Hf": 0.64}}, "Si_O_Si_bridges": 44, "oxygens_on_one_Si": 8, "O_O_bonds": 0}, "structure_from_the_learned_potentials": {"cell_angstrom": [10.5, 10.5, 30.0], "elements": "O Si Si O O Si Si O O Si O O O O O O Si Si O O O O O Si O O O O O Si O O Si Si Si O O O O O Si O Si O O Si O Si O O O O O O Si Si Si O Si O Si O O O O O Si Si Si O O O O O Hf O O O O O Hf O Hf O Hf O O O O Hf O O O O O Hf O Hf Hf O Hf O O Hf Hf O O O O Hf O O Hf O O Hf Hf O Hf Hf O Hf Hf O O O Hf O O O O Hf O Hf O O Hf Hf O O O O O O O O O O Pr O W O Pr O O O O O W W O O W O Pr O Pr O O O", "tags": "10001001011011011111001100001111101001110010110010011001110010110010011122221221212122121122222112222121121211221221121211111121211221122211111111111111111111111111111111", "positions_angstrom": [[0.903, 2.8, 10.541], [0.858, 0.258, 6.489], [0.683, 7.931, 6.141], [0.767, 7.976, 7.771], [4.985, 2.914, 12.115], [5.648, 7.048, 6.396], [1.409, 3.101, 6.554], [10.371, 6.1, 14.274], [6.904, 7.275, 5.343], [3.445, 3.377, 11.828], [10.218, 9.435, 9.944], [8.52, 2.298, 8.016], [6.62, 1.749, 10.135], [7.5, 2.533, 12.549], [2.857, 6.079, 7.861], [8.878, 6.368, 16.624], [10.087, 5.649, 15.767], [6.219, 1.959, 11.722], [1.614, 2.897, 16.229], [9.176, 7.267, 11.097], [10.346, 3.455, 6.296], [1.143, 9.414, 5.607], [2.786, 4.708, 12.375], [9.443, 8.838, 11.279], [4.306, 6.373, 5.74], [8.108, 4.556, 6.795], [7.948, 8.412, 7.428], [8.141, 2.042, 5.543], [6.577, 6.414, 10.844], [7.726, 2.656, 9.367], [8.494, 4.926, 11.797], [2.013, 8.142, 9.689], [5.125, 6.921, 11.322], [8.178, 8.204, 5.807], [6.42, 9.636, 11.046], [1.36, 10.481, 8.012], [1.685, 6.778, 5.613], [3.362, 3.361, 10.176], [6.337, 9.514, 9.426], [4.907, 6.946, 16.594], [8.206, 0.493, 6.097], [6.148, 6.028, 7.544], [8.793, 3.347, 11.963], [6.993, 0.261, 7.192], [4.706, 6.347, 12.775], [1.045, 9.863, 13.074], [1.627, 2.932, 8.141], [8.802, 3.104, 6.62], [7.988, 9.548, 11.427], [5.395, 8.51, 7.125], [6.852, 3.969, 9.046], [8.908, 2.837, 10.431], [3.956, 6.594, 10.254], [9.749, 0.4, 6.611], [2.838, 5.842, 6.267], [1.872, 3.663, 9.59], [8.162, 6.088, 10.722], [2.351, 9.046, 12.544], [6.639, 9.308, 7.86], [1.596, 1.596, 5.921], [0.912, 2.195, 12.037], [2.412, 4.269, 5.981], [5.352, 8.526, 11.582], [4.026, 1.528, 15.026], [9.667, 7.594, 5.618], [8.064, 9.692, 5.102], [2.567, 6.604, 9.374], [0.899, 9.18, 8.862], [7.376, 5.182, 8.112], [8.425, 5.902, 9.119], [2.476, 2.215, 12.516], [1.604, 5.306, 9.802], [4.647, 6.544, 23.087], [4.317, 8.293, 24.898], [3.168, 10.044, 24.472], [7.126, 4.794, 24.851], [8.631, 1.321, 20.397], [9.57, 8.297, 24.895], [7.168, 10.047, 22.892], [1.407, 10.21, 14.609], [0.504, 1.294, 23.365], [0.659, 4.485, 21.067], [5.761, 4.793, 23.373], [0.29, 8.47, 21.211], [3.171, 3.043, 24.469], [1.873, 4.799, 24.848], [3.024, 8.199, 20.79], [7.174, 6.538, 22.89], [1.043, 2.882, 18.819], [5.188, 8.572, 17.832], [4.644, 3.044, 23.078], [4.643, 10.047, 23.087], [9.896, 6.547, 23.082], [1.872, 1.294, 24.838], [9.569, 4.799, 24.898], [4.061, 9.751, 21.064], [5.786, 8.336, 21.3], [8.424, 6.544, 24.475], [5.759, 1.296, 23.376], [9.567, 1.29, 24.893], [8.423, 3.045, 24.48], [8.705, 9.035, 19.43], [1.919, 3.048, 22.885], [4.797, 1.717, 19.332], [6.731, 6.609, 20.752], [7.174, 3.044, 22.893], [0.6, 1.276, 21.291], [9.895, 3.048, 23.089], [5.75, 2.985, 16.202], [1.506, 8.014, 19.583], [9.889, 10.044, 23.077], [7.128, 8.294, 24.843], [3.647, 3.258, 16.109], [1.919, 10.041, 22.884], [1.923, 6.544, 22.885], [1.829, 2.738, 20.742], [9.72, 5.173, 19.826], [4.313, 1.298, 24.897], [9.961, 10.253, 20.561], [3.171, 6.543, 24.473], [10.345, 6.922, 18.958], [2.846, 6.398, 16.872], [4.102, 5.249, 19.582], [6.67, 0.481, 14.992], [2.739, 8.312, 17.72], [4.025, 4.702, 17.634], [0.51, 4.798, 23.37], [10.059, 1.341, 17.057], [1.876, 8.296, 24.842], [0.884, 9.937, 19.12], [7.14, 8.41, 17.397], [8.422, 10.043, 24.474], [7.125, 1.298, 24.852], [7.407, 2.745, 20.787], [1.001, 5.746, 16.594], [4.316, 4.79, 24.892], [0.508, 8.298, 23.367], [5.757, 8.295, 23.373], [8.203, 4.698, 20.977], [4.775, 9.973, 19.227], [5.827, 1.44, 21.176], [6.249, 3.27, 19.174], [7.958, 6.383, 19.118], [3.191, 1.017, 20.574], [10.034, 8.81, 17.018], [3.614, 3.393, 20.072], [6.296, 0.909, 17.852], [3.59, 5.08, 15.165], [6.999, 4.784, 17.271], [10.292, 8.858, 12.668], [5.012, 6.558, 14.673], [5.804, 0.38, 11.968], [1.819, 10.444, 16.926], [5.521, 5.109, 21.168], [9.654, 4.034, 15.916], [3.699, 1.781, 17.618], [5.733, 8.146, 14.364], [10.176, 3.025, 12.751], [8.845, 7.962, 17.97], [5.606, 1.073, 16.206], [3.108, 7.48, 14.881], [9.225, 3.904, 18.384], [0.08, 2.971, 17.246], [2.443, 6.157, 19.05], [4.11, 9.797, 13.863], [0.551, 0.638, 12.174], [1.755, 6.552, 13.142], [4.543, 9.886, 16.361], [6.373, 5.481, 15.008], [5.369, 6.82, 19.132]]}, "structure_after_r2SCAN": {"cell_angstrom": [10.5, 10.5, 30.0], "elements": "O Si Si O O Si Si O O Si O O O O O O Si Si O O O O O Si O O O O O Si O O Si Si Si O O O O O Si O Si O O Si O Si O O O O O O Si Si Si O Si O Si O O O O O Si Si Si O O O O O Hf O O O O O Hf O Hf O Hf O O O O Hf O O O O O Hf O Hf Hf O Hf O O Hf Hf O O O O Hf O O Hf O O Hf Hf O Hf Hf O Hf Hf O O O Hf O O O O Hf O Hf O O Hf Hf O O O O O O O O O O Pr O W O Pr O O O O O W W O O W O Pr O Pr O O O", "tags": "10001001011011011111001100001111101001110010110010011001110010110010011122221221212122121122222112222121121211221221121211111121211221122211111111111111111111111111111111", "positions_angstrom": [[0.936, 2.831, 10.537], [0.858, 0.258, 6.489], [0.683, 7.931, 6.141], [0.767, 7.976, 7.771], [5.05, 2.958, 12.045], [5.648, 7.048, 6.396], [1.409, 3.101, 6.554], [10.592, 6.245, 14.129], [6.904, 7.275, 5.343], [3.507, 3.395, 11.768], [10.227, 9.456, 9.94], [8.52, 2.298, 8.016], [6.687, 1.738, 10.144], [7.556, 2.563, 12.536], [2.857, 6.079, 7.861], [9.152, 6.582, 16.481], [10.331, 5.828, 15.628], [6.279, 1.983, 11.722], [1.873, 3.078, 16.03], [9.184, 7.314, 11.07], [10.346, 3.455, 6.296], [1.143, 9.414, 5.607], [2.883, 4.737, 12.29], [9.465, 8.874, 11.293], [4.306, 6.373, 5.74], [8.108, 4.556, 6.795], [7.948, 8.412, 7.428], [8.141, 2.042, 5.543], [6.602, 6.468, 10.79], [7.757, 2.677, 9.375], [8.506, 4.965, 11.787], [2.023, 8.151, 9.672], [5.155, 6.978, 11.274], [8.178, 8.204, 5.807], [6.448, 9.679, 11.038], [1.36, 10.481, 8.012], [1.685, 6.778, 5.613], [3.396, 3.356, 10.117], [6.372, 9.546, 9.418], [5.167, 7.137, 16.476], [8.206, 0.493, 6.097], [6.148, 6.028, 7.544], [8.841, 3.39, 11.955], [6.993, 0.261, 7.192], [4.767, 6.434, 12.739], [1.128, 9.895, 13.016], [1.627, 2.932, 8.141], [8.802, 3.104, 6.62], [8.008, 9.59, 11.432], [5.395, 8.51, 7.125], [6.852, 3.969, 9.046], [8.949, 2.898, 10.415], [3.979, 6.619, 10.225], [9.749, 0.4, 6.611], [2.838, 5.842, 6.267], [1.897, 3.68, 9.576], [8.187, 6.124, 10.709], [2.406, 9.054, 12.459], [6.639, 9.308, 7.86], [1.596, 1.596, 5.921], [0.966, 2.231, 12.029], [2.412, 4.269, 5.981], [5.34, 8.587, 11.508], [4.31, 1.69, 14.857], [9.667, 7.594, 5.618], [8.064, 9.692, 5.102], [2.574, 6.613, 9.372], [0.899, 9.18, 8.862], [7.376, 5.182, 8.112], [8.441, 5.896, 9.106], [2.54, 2.251, 12.48], [1.618, 5.315, 9.789], [4.989, 6.788, 22.917], [4.659, 8.537, 24.728], [3.51, 10.288, 24.302], [7.468, 5.038, 24.681], [8.945, 1.584, 20.264], [9.912, 8.54, 24.725], [7.51, 10.291, 22.722], [1.617, 10.31, 14.508], [0.847, 1.538, 23.195], [0.986, 4.735, 20.907], [6.103, 5.037, 23.203], [0.586, 8.708, 21.044], [3.513, 3.287, 24.299], [2.216, 5.043, 24.678], [3.335, 8.479, 20.618], [7.516, 6.782, 22.72], [1.351, 3.187, 18.652], [5.483, 8.785, 17.706], [4.986, 3.288, 22.908], [4.985, 10.29, 22.917], [10.238, 6.791, 22.912], [2.214, 1.538, 24.668], [9.911, 5.043, 24.728], [4.389, 10.007, 20.911], [6.116, 8.578, 21.128], [8.766, 6.788, 24.305], [6.101, 1.54, 23.206], [9.909, 1.534, 24.723], [8.765, 3.289, 24.31], [9.014, 9.258, 19.279], [2.261, 3.292, 22.715], [5.096, 1.953, 19.157], [7.044, 6.848, 20.59], [7.517, 3.288, 22.723], [0.927, 1.51, 21.112], [10.237, 3.292, 22.919], [6.004, 3.189, 16.012], [1.803, 8.254, 19.442], [10.231, 10.288, 22.907], [7.47, 8.537, 24.673], [3.923, 3.446, 15.958], [2.261, 10.285, 22.714], [2.265, 6.787, 22.715], [2.15, 2.98, 20.591], [10.04, 5.392, 19.669], [4.656, 1.542, 24.727], [10.257, 10.498, 20.424], [3.513, 6.787, 24.303], [10.647, 7.15, 18.8], [3.089, 6.604, 16.766], [4.426, 5.462, 19.411], [7.071, 0.725, 14.886], [2.989, 8.543, 17.571], [4.276, 4.894, 17.478], [0.852, 5.042, 23.2], [10.358, 1.553, 16.981], [2.218, 8.54, 24.672], [1.17, 10.177, 18.973], [7.422, 8.635, 17.258], [8.764, 10.287, 24.304], [7.467, 1.542, 24.682], [7.712, 3.002, 20.619], [1.256, 5.892, 16.449], [4.658, 5.034, 24.722], [0.851, 8.541, 23.197], [6.099, 8.539, 23.203], [8.535, 4.936, 20.817], [5.098, 10.219, 19.06], [6.141, 1.697, 20.99], [6.56, 3.52, 18.975], [8.259, 6.596, 18.948], [3.501, 1.252, 20.394], [10.326, 9.022, 16.871], [3.933, 3.62, 19.918], [6.584, 1.162, 17.676], [3.8, 5.311, 15.032], [7.395, 4.902, 17.109], [10.329, 8.931, 12.662], [5.285, 6.75, 14.598], [5.835, 0.414, 11.98], [2.055, 10.653, 16.828], [5.857, 5.329, 20.994], [9.863, 4.22, 15.789], [3.95, 1.986, 17.458], [5.952, 8.325, 14.156], [10.223, 3.054, 12.737], [9.135, 8.181, 17.828], [5.906, 1.262, 16.019], [3.367, 7.737, 14.821], [9.502, 4.115, 18.244], [0.377, 3.193, 17.096], [2.761, 6.393, 18.91], [4.156, 9.91, 13.81], [0.621, 0.673, 12.129], [2.085, 6.637, 13.176], [4.85, 10.083, 16.197], [6.67, 5.693, 14.861], [5.662, 7.062, 18.986]]}, "notes_on_the_results": {"known_limit": "Where our DFT code holds a lanthanide's 4f shell in the core, it uses pslibrary's PAW files with an added f projector. That projector was set by agreement with VASP, so a repeat in VASP isn't wholly independent. "}, "run_times": ["melt and quench of 2 cells with the learned potential PET-MAD, 64 runs (170 atoms): 2,576 to 5,684 s each on 4 vCPUs (AMD EPYC, Intel Xeon).", "r²SCAN relaxation in our DFT code, 128 runs (170 atoms): 158 to 1,750 s each on 16 vCPUs (AMD EPYC, Intel Xeon).", "HSE06 single point in our DFT code, 4 runs (170 atoms): 580 to 999 s each on 16 vCPUs (AMD EPYC, Intel Xeon)."]}